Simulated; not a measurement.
{"formula": "HfZrZn", "space_group": "I4mm", "property": "plasma frequency and Fermi velocity", "method": {"name": "r²SCAN", "program": "The DFT code and BoltzTraP2 26.3.1", "known_error": "In our tests on 28 metals, its plasma frequencies missed the measured ones by 13% in the median and were mostly too high, most of all in the magnets Fe and FeSn, at 1.7 and 2.6 times the measured."}, "notes": ["BoltzTraP2 interpolated the bands from 278 irreducible k-points. The sums over the Fermi surface are at 300 K, without spin–orbit coupling. The plasma frequency is Drude's, unscreened. All electrons are taken to have one mean free path λ, which isn't calculated. Correlations that make electrons heavier are left out."], "structure": {"cell": {"a": 3.26, "c": 11.277}, "sites": [["Hf", "2a", 0, 0, 0], ["Zr", "2a", 0, 0, 0.3145], ["Zn", "2a", 0, 0, 0.6536]], "relaxed_in": "r²SCAN", "starting_structure": "a calculated one from the Alexandria database"}, "values": {"plasma_frequency_eV": 4.08, "rms_fermi_velocity_1e5_m_per_s": 4.22, "resistivity_times_mean_free_path_1e-16_ohm_m2": 13.2, "lowest_plasma_frequency_eV": 3.05, "highest_plasma_frequency_eV": 4.51, "resistivity_times_mean_free_path_along_best_axis_1e-16_ohm_m2": 11.0, "resistivity_times_mean_free_path_along_worst_axis_1e-16_ohm_m2": 22.6}, "ground_state": {"method": "r²SCAN", "program": "dft", "energy_above_hull_meV_per_atom": 17, "magnetic_order": "none"}, "notes_on_the_results": {"notes": ["The plasma frequency is 4.51 eV in the ab plane and 3.05 along c, with a root mean square of 4.08. On their own k-mesh, these sums have 0.71 states per eV and atom at the Fermi level.", "The resistivity times λ is 11.0 × 10⁻¹⁶ Ω m² in the ab plane and 22.6 along c, with a harmonic mean of 13.2."]}, "run_times": {"this_property": ["r²SCAN single point with band energies, 3 runs (3 atoms, 800 k-points): from 12 s (bands at 117 k-points) to 17 s (bands at 320 k-points) on 4 vCPUs (AMD EPYC), summing to 45 s.", "BoltzTraP2, band interpolation and Boltzmann transport, 2 runs (3 atoms, 2 bands): 4 s (117 irreducible k-points) and 5 s (278 irreducible k-points) on 4 vCPUs (Intel Xeon).", "Together these used 3.6 vCPU-minutes."]}}